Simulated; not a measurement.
{"fragment": "CHCHC(O)CCHC", "formula": "C6H3O", "face": "Mo(110)", "about": "Part of a network of reactions for the thermal atomic layer deposition of Mo on itself. The slab was cut from the crystal at rev-vdW-DF2's lattice (a = 3.149 Å), and is 6.7 Å thick, with its lowest 50% of atoms held. In rev-vdW-DF2's tests of this slab with Cl, CO and an adatom, a finer k-mesh than the energies' moved an energy of adsorption by up to 0.03 eV (1.5%), a wider cell (where the site was the same) by 0.02 eV (0.8%), and more held layers by 0.02 eV (0.9%), where the percentages are of those energies' mean size. ", "method": "Plane-wave PAW DFT. rev-vdW-DF2 made the structures and vibrations, from starts that learned potentials proposed, and r²SCAN+rVV10, optB88-vdW and RPBE are single points on those structures. optB88-vdW is close kin to rev-vdW-DF2, so their agreement shows little, and RPBE has no dispersion, so it binds large fragments too weakly. A star marks what is adsorbed. Each fragment is alone in its cell on a clean face, where a film that grows is crowded and rough. Energies are electronic, with no zero-point energy unless they say so. The slab is Mo64, with its lowest 32 atoms held, in a cell of 1.12 nm² by 22.5 Å, with a dipole correction. Its k-mesh is 2×2 shifted for structures and 3×3 for energies, which are extrapolated from a Gaussian smearing of 0.2 eV. Each energy had a search for lower electronic states. rev-vdW-DF2's also tested for a magnet, and the other methods have spin only where it found one. Free molecules and solids were relaxed in rev-vdW-DF2 too, in cells and meshes of their own, and each method has one cutoff for them and the slab. Atoms count as bonded within 1.22 times the sum of their covalent radii plus 0.1 Å, and hollows of different stacking aren't told apart. Wavenumbers are with the slab held still, so by the reduced mass the stretch of a bond to one of its atoms is too low, by up to about half where that atom is much the lighter.", "search": "The learned potential PET-MAD relaxed 112 starts, which were made by docking it at random sites. It then tried 96 changes to the lowest. Another learned potential relaxed 144 more starts. DFT relaxed 5 of the proposed structures.", "known_errors": ["Against 9 binding energies of H, O and small molecules on Ru, Rh and Ir, derived from measurements, the mean absolute error was 0.33 eV (29% of the mean size) in rev-vdW-DF2, 0.49 (43%) in r²SCAN+rVV10, 0.33 (29%) in optB88-vdW and 0.29 (25%) in RPBE. In rev-vdW-DF2, all of them were too strong. RPBE's error is mostly that of NH₃ and two alkanes, which it binds too weakly or not at all. In rev-vdW-DF2, 7 differences between them of over 0.2 eV (0.61 on average) were 25% off, and 100% had the right sign. So rev-vdW-DF2 missed our pass mark (0.2 eV and 25%, with differences under 50% off and 85% right in sign). Trends between faces are barely tested. No measured case had a halogen, a precursor or a large ligand, or was on Mo or a compound.", "A random 75 early fragments were searched again, about three times as hard and from another seed. In rev-vdW-DF2 that found a state over 0.1 eV lower (3% of a mean formation energy) in 6 of them, by at most 0.8 eV. The larger ones among them had had about 50 to 65 starts on PET-MAD, where later ones have 112."], "first_starts_that_became_something_else_on_PET-MAD": {"cyclo[C(O)CCHCCHCH]*": 5, "CHCHCCCHC* + O*": 3, "CHCC(O)CCHC* + H*": 2, "cyclo[C(C)CC(O)CHCH]* + H*": 1}, "formation_energy_eV": {"reaction": "6 CH4(g) + H2O(g) → CHCHC(O)CCHC* + 11.5 H2(g)", "rev-vdW-DF2": 4.65, "r²SCAN+rVV10": 5.27, "optB88-vdW": 4.8, "RPBE": 7.18, "range": "2.53 eV, 46% of their mean size (0.62 eV without RPBE)", "signs": "agree"}, "in_rev-vdW-DF2": {"bonded": "C to 3 Mo (×2); C to 2 Mo (×4); O to 2 Mo", "bonds_to_the_slab_Å": {"C1–Mo(s)": [2.0, 2.11, 2.33], "C2–Mo(s)": [2.46, 2.52], "C4–Mo(s)": [2.17, 2.23], "C5–Mo(s)": [2.27, 2.68], "O6–Mo(s)": [2.1, 2.19], "C7–Mo(s)": [2.37, 2.51], "C9–Mo(s)": [2.23, 2.24, 2.28]}, "own_bonds_Å": {"C1–C2": 1.45, "C2–C4": 1.46, "C4–C5": 1.43, "C5–O6": 1.38, "C5–C7": 1.48, "C7–C9": 1.49}, "bader_charge_e": -2.94, "bader_charges_e": {"C1": -0.84, "C2": -0.16, "C4": -0.46, "C5": 0.39, "O6": -1.09, "C7": -0.22, "C9": -0.69}, "work_function_eV": {"clean": 4.84, "with_it": 4.57}, "d_band_centre_of_the_bonded_atoms_when_clean_eV": -0.21, "largest_move_of_a_slab_atom_Å": 0.22, "wavenumbers_cm-1": "169 250 263 292 330 346 386 399 432 453 498 521 555 581 638 680 763 781 833 984 1042 1048 1128 1154 1219 1235 1316 2870 2957 2970", "poses_and_their_eV_above_it_on_the_structures_mesh": [["C to 3 Mo (×2); C to 2 Mo (×4); O to 2 Mo", 0.0], ["C to 3 Mo (×2); C to 1 Mo; C to 2 Mo (×3); O to 2 Mo", 0.13], ["C to 4 Mo; C to 2 Mo (×3); C to 3 Mo (×2); O to 1 Mo", 0.28], ["C to 4 Mo; C to 2 Mo (×2); C to 3 Mo (×2); O to 2 Mo; C to 1 Mo; H to 1 Mo", 0.35], ["C to 3 Mo (×4); C to 1 Mo (×2); O to 1 Mo; H to 1 Mo", 0.47]], "structure_Å": "C1 0.00 0.00 1.37; C2 1.11 -0.69 1.99; H3 1.64 -0.28 2.87; C4 1.07 -2.12 1.72; C5 2.19 -2.97 1.94; O6 1.99 -4.32 1.73; C7 3.59 -2.51 2.01; H8 3.82 -1.77 2.80; C9 4.65 -3.47 1.59; H10 5.29 -3.87 2.41; Mo(s) -0.42 -1.88 0.07; Mo(s) -1.35 0.77 0.12; Mo(s) 1.44 0.74 0.02; Mo(s) 2.45 -1.67 0.11; Mo(s) 3.30 -4.57 0.11; Mo(s) 0.52 -4.38 0.11; Mo(s) 5.10 -1.87 0.11; Mo(s) 6.00 -4.41 0.06"}, "run_times": ["a search for a fragment's poses with the learned potential PET-MAD (74 atoms): 556 s on 16 vCPUs (AMD EPYC).", "relaxations with a learned potential, and not DFT (74 atoms): 17 s on one shared H100.", "rev-vdW-DF2 relaxation of a slab, 6 runs (64 to 74 atoms): 29 to 115 s each on 16 vCPUs (AMD EPYC).", "rev-vdW-DF2 single point on a slab, with a search for lower electronic states, 3 runs (64 to 74 atoms): 19 to 292 s each on 16 vCPUs (AMD EPYC).", "r²SCAN+rVV10 single point on a slab, with a search for lower electronic states, 2 runs (64 to 74 atoms): 123 to 149 s each on 16 vCPUs (AMD EPYC).", "optB88-vdW single point on a slab, with a search for lower electronic states, 2 runs (64 to 74 atoms): 37 to 62 s each on 16 vCPUs (AMD EPYC).", "RPBE single point on a slab, with a search for lower electronic states, 2 runs (64 to 74 atoms): 32 to 55 s each on 16 vCPUs (AMD EPYC).", "rev-vdW-DF2 force constants of an adsorbate by finite differences in the DFT code, 2 runs (74 atoms): 525 to 594 s each on 16 vCPUs (AMD EPYC)."]}